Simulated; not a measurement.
{"formula": "CaCuN", "space_group": "P4_2/mmc", "property": "self-trapping of a carrier as a small polaron", "of": {"carrier": "hole"}, "method": {"name": "r²SCAN supercell at one k-point, searched from several distortions in PBEsol, with the carrier's self-interaction avoided by taking its energy from an orbital of the distorted, neutral cell and its forces from a run with a twentieth of it", "program": "VASP 6.6.1, with our DFT code for the permittivities", "known_error": "In 34 cases in oxides and halides, of which only three were free holes, it agreed with measurement on whether a carrier traps itself."}, "notes": ["A starting distortion around a single atom was calculated for Cu and N, and for no other element."], "caution": "The crystal's structure or ground state is in some doubt; see the notes after the results.", "structure": {"cell": {"a": 3.667, "c": 6.755}, "sites": [["Ca", "2e", 0, 0, 0.25], ["Cu", "2b", 0.5, 0.5, 0], ["N", "2c", 0, 0.5, 0]], "relaxed_in": "r²SCAN", "starting_structure": "a calculated one from the Alexandria database"}, "values": {"trapping_energy_eV": 0.0}, "ground_state": {"method": "r²SCAN", "program": "our DFT code", "energy_above_hull_meV_per_atom": 0, "magnetic_order": "none"}, "notes_on_the_results": {"notes": ["The supercell has 48 atoms, and its images lie 10.0 Å apart. In that cell, at one mean-value k-point, away from Γ, VASP relaxed three starting distortions with PBEsol, in which none bound the hole, and then the likeliest of them with r²SCAN. In r²SCAN, at that k-point, the undistorted cell's highest filled orbital is 55% on Cu, 38% on N and 6% on Ca, counting only what lies within spheres about the atoms.", "No self-trapped hole was found. From the likeliest starting structure it spread too far to count as localised in both functionals, even when the forces that it exerts on the atoms were artificially increased. So the trapping energy is given as 0. A large polaron, wider than the cell, isn't ruled out.", "The remaining notes are on the crystal's structure and ground state.", "In r²SCAN, a gap as narrow as this crystal's is often half the real one, or less."]}, "run_times": {"this_property": ["Our DFT code, r²SCAN single point (6 atoms, 100 k-points): 5 s on 4 vCPUs (Intel Xeon).", "Our DFT code, r²SCAN DFPT permittivity and Born charges with their ground state (6 atoms, 108 k-points): 2.1 min on 4 vCPUs (Intel Xeon).", "Our DFT code, r²SCAN DFPT Γ-point phonons with their ground state (6 atoms, 108 k-points): 4.4 min on 4 vCPUs (Intel Xeon).", "pydefect, finite-size charge corrections: 2 s on 4 vCPUs (AMD EPYC)."]}}